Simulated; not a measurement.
{"formula": "PbGe(PO4)2", "space_group": "C2/m", "property": "spin–orbit splittings at the band edges", "method": {"name": "r²SCAN with spin–orbit coupling", "program": "dft", "known_error": "In our tests on 11 semiconductors with no atom heavier than tellurium, r²SCAN's split-off energies were typically 5% under the measured ones (in Carrier and Wei, arXiv:cond-mat/0403409), while its gaps are usually too narrow, and its spin splittings have had only one test against measurement (Sakano et al., arXiv:1205.3005)."}, "notes": ["The bands, and so the gap, were made self-consistent with spin–orbit coupling, with no atom moved.", "The crystal has an inversion, which with time reversal keeps every level twofold, so no band's spins are split.", "Coordinates of k are in the reciprocal axes of the conventional cell.", "The remaining notes are on the crystal's structure and ground state.", "The gap in r²SCAN is typically 20 to 30% too narrow, by our tests.", "With spin–orbit coupling a gap in r²SCAN is usually too narrow, so it needn't be nearer the real one than the gap without."], "caution": "The crystal's structure or ground state is in some doubt; see the notes after the results.", "values": {"r²SCAN_gap_without_the_coupling_eV": 4.99, "r²SCAN_gap_with_the_coupling_eV": 4.39, "valence_top_at": "zone-boundary point k = (1, 0, 0)", "conduction_bottom_at": "zone-boundary point k = (0, 0, 0.5)", "valence_spin_splitting_meV": 0, "valence_spin_splitting_coefficient_α_eV_Å": 0, "conduction_spin_splitting_meV": 0, "conduction_spin_splitting_coefficient_α_eV_Å": 0}, "structure": {"cell": {"a": 7.89, "b": 5.099, "c": 7.424, "beta": 94.01}, "sites": [["Pb", "2a", 0, 0, 0], ["Ge", "2c", 0, 0, 0.5], ["P", "4i", 0.3666, 0, 0.7049], ["O", "4i", 0.2303, 0, 0.5491], ["O", "4i", 0.3092, 0, 0.8946], ["O", "8j", 0.0198, 0.2529, 0.3163]], "relaxed_in": "r²SCAN", "starting_structure": "a calculated one, made by putting other elements into a structure from the Materials Project or the Crystallography Open Database and relaxing it with the learned potential PET-OMat"}, "ground_state": {"method": "r²SCAN", "program": "dft", "energy_above_hull_meV_per_atom": 5, "magnetic_order": "none"}, "notes_on_the_results": {"notes": ["Without the coupling, neither edge is a threefold level that lies clear of the other bands, so no split-off energy is given.", "The remaining notes are on the crystal's structure and ground state.", "The crystal lies 5 meV per atom above another structure of this formula, one built by analogy with a form of CaGeP₂O₈, in space group C2/c."]}, "run_times": {"this_property": ["r²SCAN+SOC single point with band energies (12 atoms, 64 k-points, with a search for the band edges over many further k-points): 9 s on 16 vCPUs (Intel Xeon)."]}}